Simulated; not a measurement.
{"material": "amorphous Y₂O₃", "defect": "F in place of O", "method": "These results are calculated by density functional theory, in the hybrid HSE06 unless a key names another functional. The film is modelled by 6 periodic cells, with no surface, which were chosen from 12 for a low energy and a wide gap. First the learned potential PET-MAD-S 1.6 quenched them from the melt at about 600 K/ps, with springs to keep hot anions from pairing. r²SCAN then aged each by keeping whichever of over 100 local disturbances lowered it, and r²SCAN+rVV10 relaxed it to zero stress. Plain r²SCAN then relaxed its atoms once more. Each site is a random O atom of a cell. The film only relaxes about the defect, and isn't melted or annealed with it, so an impurity that was there during growth may be bonded otherwise. Our plane-wave PAW DFT code relaxed each charge at fixed volume and spin, first in r²SCAN (500 eV) from distorted starts and from the neighbouring charges' structures, and then in HSE06 (450 eV) from the best of those, at the k-point (¼, ¼, ¼), with Γ too for the band edges. Spin–orbit coupling and zero-point motion are left out. Charged cells have Kumagai and Oba's correction, and vertical levels that of Gake et al., both in our own code, with the film's dielectric constants from perturbation theory in r²SCAN, at Γ in one to three of its cells.", "known_error": "In our tests, mostly on vacancies, H and main-group guests in oxides and nitrides, a site's thermodynamic level in HSE06 moved by 0.05 eV in VASP at the same structures (root mean square), by 0.2 in a cell four times as large, and by 0.2 with 60% more starts, which moved a mean of six sites by 0.1. Most hardly moved, and a few by 1 eV or more. Those starts moved HSE06's vertical levels by 0.4 eV, and formation energies in both HSE06 and r²SCAN by 0.2, apart from two sites in Si₃N₄. Where we compared them, HSE06's gaps of such cells lay from about 1.5 eV under measured ones (SiO₂ and AlN) to about 1 over (Nb₂O₅), so whether a level near an edge is in a real film's gap isn't settled.", "check_against_measurements": "In HSE06, eleven vertical levels in amorphous oxides were 0.9 eV from measured absorption, photoemission and detrapping energies (root mean square), which misses our bar of 0.6, though an absorption also has the attraction that these leave out. The error in a change was 1.2 eV, against 2.1 for predicting none. HSE06's thermodynamic levels in two silicate glasses failed against redox potentials in melts: under 80% of pairs were in order, and changes were worse than predicting none. A melt compensates each charge and these cells don't, and the errors follow the defect's charge, by about 1 eV for each unit.", "definitions": "A level is the Fermi level at which two relaxed charges are equal in energy, whatever barrier lies between them. A vertical level keeps the atoms of its first charge, and has no attraction between electron and hole. Each method's edges are its own highest filled and lowest empty levels of the same cell with nothing added. They can be tail states, and they and the film's own traps can lie on the miscoordinated atoms that a fast quench leaves. U is the level at which a charge gains an electron less that at which it loses one. It is given only at sites where every carrier is on or beside the defect, so its mean needn't be the difference of the mean levels. A carrier counts as spread if under about half of it lies in a sphere of 15 atoms' volume. So small a cell can't hold a shallow, hydrogen-like state. A state with no unpaired electron is spin-restricted. Each method has its own state of each charge, which is the lowest that it found, except that one with a spread carrier has to be 0.7 eV lower to count, and one with a carrier trapped elsewhere 0.5 eV. Charges that weren't tried can be lower, as the film itself can trap further carriers. A bond is any contact within 0.45 Å of the covalent radii's sum that no third atom bridges at over 80°. Formation energies have the Fermi level at the method's own valence edge, and exchange atoms with F₂ molecules and O₂ molecules. They leave out what the glass itself gained, where undoing the defect shows a gain. An atom's spin or share is that in its Voronoi cell.", "charges_tried": ["+1", "0", "−1"], "site": "1 of 6", "place_angstrom": [0.8, 0.23, 2.47], "bonds_of_the_O_that_was_there_in_r2scan": "Y at 2.29, Y at 2.32, Y at 2.42, Y at 2.51, Y at 2.64 Å", "the_host_cells_atoms_by_number_of_bonds_in_r2scan": {"O": {"3": 5, "4": 50, "5": 8}, "Y": {"5": 7, "6": 25, "7": 10}}, "structure_before_relaxing_made_from_the_r2scan_host": {"lattice_angstrom": [[11.447, -0.63, -0.244], [-0.638, 11.466, -0.022], [-0.244, -0.023, 11.673]], "positions_angstrom": {"O1": [-1.3, 8.05, 9.41], "O2": [4.0, 6.81, 1.07], "O3": [8.8, 2.86, 5.85], "O4": [5.78, 7.63, 10.73], "O5": [1.81, 8.59, 10.9], "O6": [0.43, 0.44, 5.36], "O7": [6.65, 5.48, 5.06], "O8": [5.07, 10.52, 9.45], "O9": [8.83, 3.55, 8.6], "O10": [-0.7, 9.16, 1.56], "O11": [3.19, 5.46, 10.07], "O12": [2.24, 10.98, 5.9], "O13": [8.28, -0.29, 6.14], "O14": [6.26, 0.09, 3.66], "O15": [3.52, 0.38, 0.17], "O16": [0.03, 3.44, 5.48], "O17": [-0.06, -0.43, 8.0], "O18": [3.64, 8.21, 5.31], "O19": [1.57, 3.21, 3.0], "O20": [1.84, 8.87, 2.62], "O21": [4.72, 2.77, 2.0], "O22": [3.01, 5.08, 6.77], "O23": [7.94, 8.95, 0.89], "O24": [8.37, 0.71, 9.54], "O25": [5.53, 4.9, 7.53], "O26": [2.99, 2.26, 8.83], "O27": [9.39, 0.52, 3.33], "O28": [6.64, 1.1, 11.92], "O29": [5.51, 8.12, 3.34], "O30": [0.7, 2.22, -0.08], "O31": [1.08, 6.11, 1.84], "O32": [-0.35, 8.97, 4.67], "O33": [5.81, 2.56, 5.43], "O34": [0.27, 5.18, 10.81], "O35": [4.89, 10.85, 6.35], "O36": [9.27, 5.97, 3.02], "O37": [9.59, -0.06, 0.45], "O38": [6.35, 5.49, 1.85], "O39": [11.61, 1.63, 8.48], "O40": [9.11, 3.28, -0.02], "O41": [0.09, 5.55, 8.01], "O42": [2.23, 10.83, 8.69], "O43": [5.15, 9.82, 0.6], "O44": [5.81, 1.82, 8.56], "O45": [5.98, 4.23, 10.79], "O46": [6.59, 8.0, 6.32], "O47": [10.36, 3.0, 2.43], "O48": [-0.21, 10.53, -0.76], "O49": [1.36, 8.22, 7.58], "O50": [3.91, 5.42, 4.12], "O51": [2.92, 2.34, 5.83], "O52": [8.22, 9.22, 4.02], "O53": [7.69, 6.01, 8.68], "O54": [8.14, 9.51, 9.65], "O55": [3.49, 0.3, 3.05], "O56": [7.76, 3.11, 3.06], "O57": [9.33, 6.18, -0.13], "O58": [0.42, 6.11, 4.71], "O59": [4.09, 7.62, 8.34], "O60": [9.28, 5.51, 5.91], "O61": [2.62, 3.92, 0.46], "O62": [9.37, 8.07, 6.42], "Y63": [1.16, 10.48, 4.11], "Y64": [1.22, 10.2, 0.86], "Y65": [7.77, 1.39, 4.68], "Y66": [0.34, 4.14, 1.16], "Y67": [1.62, 0.89, 7.28], "Y68": [4.86, 6.48, 6.02], "Y69": [3.28, 9.46, 7.07], "Y70": [6.36, 11.52, 7.91], "Y71": [11.13, 6.74, 6.16], "Y72": [5.57, 5.92, 9.46], "Y73": [9.8, 5.29, 9.64], "Y74": [4.41, 0.82, 4.96], "Y75": [7.59, 4.46, 6.9], "Y76": [2.62, 1.95, 1.62], "Y77": [8.35, 4.93, 1.28], "Y78": [1.99, 4.41, 4.89], "Y79": [5.32, 0.27, 1.66], "Y80": [4.69, 4.58, 0.61], "Y81": [-2.12, 10.66, 2.46], "Y82": [8.75, 1.7, 1.48], "Y83": [0.02, 1.93, 3.84], "Y84": [0.39, 9.52, 9.13], "Y85": [10.55, 3.02, 7.24], "Y86": [8.13, 7.09, 4.72], "Y87": [9.85, 4.14, 4.25], "Y88": [2.1, 6.53, 0.02], "Y89": [10.53, 0.22, 10.05], "Y90": [3.43, 7.42, 3.22], "Y91": [7.4, 2.61, 10.11], "Y92": [9.57, 10.1, 5.76], "Y93": [6.12, 7.79, 1.3], "Y94": [7.08, 10.56, -0.57], "Y95": [2.21, 6.3, 8.28], "Y96": [4.32, 3.16, 7.29], "Y97": [4.16, 0.7, 9.82], "Y98": [1.54, 3.42, 10.1], "Y99": [4.05, 8.82, 10.4], "Y100": [8.08, 8.0, 8.1], "Y101": [6.09, 9.63, 4.83], "Y102": [5.78, 4.07, 3.63], "Y103": [9.33, 8.27, 11.15], "Y104": [-0.12, 7.55, 2.96], "F105": [0.8, 0.23, 2.47]}}, "gap_in_hse06_ev": 5.4, "gap_in_r2scan_ev": 4.39, "levels": [{"charges": "+1/0", "above_valence_edge_in_hse06_ev": 4.44, "below_conduction_edge_in_hse06_ev": 0.97, "above_valence_edge_in_r2scan_ev": 3.58, "notes_on_hse06": ["Here a carrier lies mainly on the film's atoms beyond the defect's first neighbours at charge 0, in a trap that the film has anyway or that the defect made."]}, {"charges": "0/−1", "above_valence_edge_in_hse06_ev": 4.78, "below_conduction_edge_in_hse06_ev": 0.63, "above_valence_edge_in_r2scan_ev": 4.0, "notes_on_hse06": ["Here a carrier lies mainly on the film's atoms beyond the defect's first neighbours at charge 0 and −1, in a trap that the film has anyway or that the defect made."]}], "states_in_hse06": [{"charge": "+1", "unpaired_electrons": 0, "lowest_of_the_charges_tried_at_fermi_levels": "below 4.44 eV", "formation_energy_in_hse06_ev": -4.0, "formation_energy_in_r2scan_ev": -3.21, "correction_included_in_hse06_ev": 0.1, "bonds_of_the_added_F": "Y at 2.38, Y at 2.38, Y at 2.56, Y at 2.66, Y at 2.80 Å", "unpaired_electrons_tried_in_either_method": [0], "starts": {"HSE06": 1, "r²SCAN": 8}, "largest_force_ev_per_angstrom": 0.018, "relaxed_positions_of_atoms_that_moved_over_0.15_angstrom": {"Y64": [1.35, 10.11, 0.77]}}, {"charge": "0", "unpaired_electrons": 1, "carriers": "some trapped elsewhere in the film", "lowest_of_the_charges_tried_at_fermi_levels": "above 4.44 eV and below 4.78 eV", "formation_energy_in_hse06_ev": 0.44, "formation_energy_in_r2scan_ev": 0.37, "bonds_of_the_added_F": "Y at 2.36, Y at 2.37, Y at 2.52, Y at 2.71, Y at 2.88 Å", "atoms_with_most_spin": [{"atom": "Y97", "spin": 0.22, "from_the_added_atom_angstrom": 5.7, "bonds": "O at 2.19, O at 2.21, O at 2.29, O at 2.33, O at 2.37 Å"}, {"atom": "Y98", "spin": 0.16, "from_the_added_atom_angstrom": 5.3, "bonds": "O at 2.22, O at 2.27, O at 2.30, O at 2.31, O at 2.33, O at 2.56 Å"}, {"atom": "Y80", "spin": 0.14, "from_the_added_atom_angstrom": 6.2, "bonds": "O at 2.20, O at 2.22, O at 2.25, O at 2.28, O at 2.46, O at 2.65 Å"}], "other_minima": [{"uncorrected_energy_over_this_in_hse06_ev": 0.76, "unpaired_electrons": 1, "carriers": "on or beside the defect"}, {"uncorrected_energy_over_this_in_hse06_ev": 0.92, "unpaired_electrons": 1}], "unpaired_electrons_tried_in_either_method": [1], "starts": {"HSE06": 3, "r²SCAN": 14}, "largest_force_ev_per_angstrom": 0.03, "relaxed_positions_of_atoms_that_moved_over_0.15_angstrom": {"O15": [3.52, 0.17, 0.2], "O26": [2.95, 2.18, 8.65], "O31": [0.86, 6.12, 1.7], "O34": [0.32, 5.11, 10.68], "O45": [6.27, 4.39, 10.92], "O61": [2.55, 4.13, 0.57], "Y64": [1.36, 10.04, 0.75], "Y76": [2.7, 2.03, 1.51], "Y98": [1.69, 3.35, 10.13]}}, {"charge": "−1", "unpaired_electrons": 0, "carriers": "some trapped elsewhere in the film", "lowest_of_the_charges_tried_at_fermi_levels": "above 4.78 eV", "formation_energy_in_hse06_ev": 5.22, "formation_energy_in_r2scan_ev": 4.37, "correction_included_in_hse06_ev": 0.11, "bonds_of_the_added_F": "Y at 2.34, Y at 2.36, Y at 2.47, Y at 2.80, Y at 2.89 Å", "shortest_new_or_shortened_unbridged_contacts_between_the_films_cations": ["Y80–Y97 at 3.97 Å"], "trapped_pairs": [{"what": "a pair of electrons", "mainly_on": [{"atom": "Y97", "share": 0.21, "from_the_added_atom_angstrom": 5.8, "bonds": "O at 2.21, O at 2.25, O at 2.33, O at 2.33, O at 2.37, Y at 3.97 Å"}, {"atom": "Y80", "share": 0.2, "from_the_added_atom_angstrom": 6.0, "bonds": "O at 2.17, O at 2.20, O at 2.23, O at 2.37, O at 2.68, Y at 3.97 Å"}, {"atom": "Y98", "share": 0.12, "from_the_added_atom_angstrom": 5.3, "bonds": "O at 2.22, O at 2.25, O at 2.31, O at 2.33, O at 2.40, O at 2.58 Å"}, {"atom": "Y76", "share": 0.11, "from_the_added_atom_angstrom": 2.8, "bonds": "O at 2.13, O at 2.28, O at 2.31, O at 2.35, O at 2.37, F at 2.80 Å"}]}], "other_minima": [{"uncorrected_energy_over_this_in_hse06_ev": 0.36, "unpaired_electrons": 2}], "unpaired_electrons_tried_in_either_method": [0, 2], "starts": {"HSE06": 2, "r²SCAN": 18}, "largest_force_ev_per_angstrom": 0.011, "relaxed_positions_of_atoms_that_moved_over_0.15_angstrom": {"O2": [3.96, 7.44, 1.02], "O5": [1.76, 8.39, 10.8], "O11": [3.37, 5.31, 10.06], "O15": [3.78, -0.44, 0.02], "O18": [3.86, 8.39, 5.26], "O21": [4.72, 2.66, 2.14], "O26": [2.97, 2.18, 8.6], "O29": [5.75, 7.99, 3.39], "O30": [0.86, 2.17, 0.0], "O31": [0.94, 6.13, 1.7], "O34": [0.41, 5.1, 10.67], "O38": [6.19, 5.38, 1.75], "O43": [5.48, 9.88, 0.77], "O45": [6.38, 4.38, 10.86], "O54": [8.3, 9.52, 9.71], "O55": [3.33, 0.24, 2.9], "O59": [4.08, 7.49, 8.15], "O61": [2.66, 4.13, 0.63], "Y64": [1.41, 9.89, 0.77], "Y77": [8.26, 4.93, 1.11], "Y80": [4.82, 4.02, 0.39], "Y88": [2.29, 6.34, 0.07], "Y90": [3.58, 7.51, 3.24], "Y98": [1.76, 3.28, 10.15], "Y99": [4.0, 9.03, 10.79], "F105": [0.65, 0.25, 2.53]}}]}